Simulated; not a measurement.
{"fragment": "cyclo[CH2CH2CH2CH2CH2CH2CHCH]", "formula": "C8H14", "face": "Ir(211)", "about": "Part of a network of reactions for the thermal atomic layer deposition of Ir on itself. The slab was cut from the crystal at rev-vdW-DF2's lattice (a = 3.859 Å), and is 8.5 Å thick, with its lowest 50% of atoms held. It has (111) terraces three atoms wide, between (100) steps. In rev-vdW-DF2's tests of this slab with Cl, CO and an adatom, a finer k-mesh than the energies' moved an energy of adsorption by up to 0.008 eV (0.4%), a wider cell (where the site was the same) by 0.009 eV (0.5%), and more held layers by 0.02 eV (1.2%), where the percentages are of those energies' mean size.", "method": "Plane-wave PAW DFT. rev-vdW-DF2 made the structures and vibrations, from starts that learned potentials proposed, and r²SCAN+rVV10, optB88-vdW and RPBE are single points on those structures. optB88-vdW is close kin to rev-vdW-DF2, so their agreement shows little, and RPBE has no dispersion, so it binds large fragments too weakly. A star marks what is adsorbed. Each fragment is alone in its cell on a clean face, where a film that grows is crowded and rough. Energies are electronic, with no zero-point energy unless they say so. The slab is Ir72, with its lowest 36 atoms held, in a cell of 1.09 nm² by 27.5 Å, with a dipole correction. Its k-mesh is 2×2 shifted for structures and 3×3 shifted for energies, which are extrapolated from a Gaussian smearing of 0.2 eV. Each energy had a search for lower electronic states. rev-vdW-DF2's also tested for a magnet, and the other methods have spin only where it found one. Free molecules and solids were relaxed in rev-vdW-DF2 too, in cells and meshes of their own, and each method has one cutoff for them and the slab. Atoms count as bonded within 1.22 times the sum of their covalent radii plus 0.1 Å, and hollows of different stacking aren't told apart. Wavenumbers are with the slab held still, so by the reduced mass the stretch of a bond to one of its atoms is too low, by up to about half where that atom is much the lighter.", "search": "The learned potential PET-MAD relaxed 112 starts, which were made by docking it at random sites. It then tried 96 changes to the lowest. Another learned potential relaxed 144 more starts. DFT relaxed 5 of the proposed structures.", "known_errors": ["Against 9 binding energies of H, O and small molecules on Ru, Rh and Ir, derived from measurements, the mean absolute error was 0.33 eV (29% of the mean size) in rev-vdW-DF2, 0.49 (43%) in r²SCAN+rVV10, 0.33 (29%) in optB88-vdW and 0.29 (25%) in RPBE. In rev-vdW-DF2, all of them were too strong. RPBE's error is mostly that of NH₃ and two alkanes, which it binds too weakly or not at all. In rev-vdW-DF2, 7 differences between them of over 0.2 eV (0.61 on average) were 25% off, and 100% had the right sign. So rev-vdW-DF2 missed our pass mark (0.2 eV and 25%, with differences under 50% off and 85% right in sign). Trends between faces are barely tested. No measured case had a halogen, a precursor or a large ligand, or was on Mo or a compound.", "A random 75 early fragments were searched again, about three times as hard and from another seed. In rev-vdW-DF2 that found a state over 0.1 eV lower (3% of a mean formation energy) in 6 of them, by at most 0.8 eV. The larger ones among them had had about 50 to 65 starts on PET-MAD, where later ones have 112."], "first_starts_that_became_something_else_on_PET-MAD": {"cyclo[CCH2CH2CH2CH2CH2CH2CH]* + H*": 3, "cyclo[CH2CH2CH2CH2CH2CHCHCH]* + H*": 2}, "adsorption_energy_eV": {"reaction": "cyclo[CH2CH2CH2CH2CH2CH2CHCH](g) → cyclo[CH2CH2CH2CH2CH2CH2CHCH]*", "rev-vdW-DF2": -2.38, "r²SCAN+rVV10": -2.81, "optB88-vdW": -2.34, "RPBE": -1.12, "range": "1.69 eV, 78% of their mean size (0.47 eV without RPBE)", "signs": "agree"}, "formation_energy_eV": {"reaction": "8 CH4(g) → cyclo[CH2CH2CH2CH2CH2CH2CHCH]* + 9 H2(g)", "rev-vdW-DF2": 4.48, "r²SCAN+rVV10": 4.92, "optB88-vdW": 4.49, "RPBE": 6.94, "range": "2.46 eV, 47% of their mean size (0.44 eV without RPBE)", "signs": "agree"}, "desorption": {"about": "Whole, by detailed balance with an ideal gas, assuming that every collision sticks with no barrier, on 15 sites a nm². It may react sooner. The adsorbate's atoms vibrate harmonically on a rigid slab, with imaginary modes and those under 50 cm⁻¹ raised to that, which understates the entropy of what is loosely bound.", "°C": [200, 300, 400], "rev-vdW-DF2_zero_point_change_on_adsorbing_eV": -0.03, "free_energy_of_adsorption_at_10_Pa_eV": {"rev-vdW-DF2": [-1.02, -0.74, -0.46], "r²SCAN+rVV10": [-1.45, -1.16, -0.88], "optB88-vdW": [-0.98, -0.69, -0.41], "RPBE": [0.24, 0.52, 0.8]}, "log10_rate_constant_per_s": {"rev-vdW-DF2": [-7.0, -2.7, 0.4], "r²SCAN+rVV10": [-11.6, -6.4, -2.8], "optB88-vdW": [-6.5, -2.3, 0.7], "RPBE": [6.4, 8.4, 9.8], "range": [18.0, 14.8, 12.6], "range_without_RPBE": [5.1, 4.1, 3.5]}}, "in_rev-vdW-DF2": {"bonded": "C to 2 Ir; H to 1 Ir; C to 1 Ir", "bonds_to_the_slab_Å": {"C1–Ir(s)": [2.17, 2.36], "H2–Ir(s)": [1.9], "C3–Ir(s)": [2.14]}, "own_bonds_Å": {"C1–H2": 1.18, "C1–C3": 1.45, "C3–C5": 1.51, "C5–C8": 1.54, "C8–C11": 1.53, "C11–C14": 1.54, "C14–C17": 1.53, "C1–C20": 1.51, "C17–C20": 1.54}, "bader_charge_e": -0.04, "bader_charges_e": {"C1": -0.19, "C3": -0.08, "C5": 0.05, "C8": 0.05, "C11": 0.04, "C14": 0.04, "C17": 0.05, "C20": 0.05}, "work_function_eV": {"clean": 5.53, "with_it": 4.61}, "d_band_centre_of_the_bonded_atoms_when_clean_eV": -1.9, "largest_move_of_a_slab_atom_Å": 0.08, "wavenumbers_cm-1": "39 44 58 130 140 168 204 238 259 292 350 419 443 495 523 586 726 749 793 827 851 858 903 914 951 971 1003 1019 1062 1075 1088 1134 1152 1180 1216 1227 1245 1258 1269 1294 1299 1325 1328 1335 1345 1376 1408 1429 1431 1433 1443 1447 2117 2908 2913 2914 2918 2924 2930 2950 2951 2959 2961 2971 2976 2998", "poses_and_their_eV_above_it_on_the_structures_mesh": [["C to 2 Ir; H to 1 Ir; C to 1 Ir", 0.0], ["C to 1 Ir; C to 2 Ir; H to 1 Ir", 0.01], ["C to 1 Ir (×2)", 0.04], ["C to 1 Ir (×2); H to 1 Ir", 0.05], ["C to 1 Ir (×2)", 0.07]], "structure_Å": "C1 0.00 0.00 1.77; H2 -1.15 0.25 1.88; C3 0.24 -1.38 2.16; H4 -0.65 -2.01 2.29; C5 1.40 -1.78 3.04; H6 1.60 -2.85 2.84; H7 2.32 -1.24 2.76; C8 1.15 -1.62 4.55; H9 1.93 -2.20 5.08; H10 0.19 -2.09 4.81; C11 1.17 -0.18 5.10; H12 2.12 0.30 4.82; H13 1.18 -0.26 6.20; C14 -0.02 0.71 4.68; H15 -0.37 1.28 5.56; H16 -0.87 0.07 4.39; C17 0.28 1.73 3.58; H18 1.00 2.48 3.95; H19 -0.65 2.28 3.33; C20 0.85 1.14 2.28; H21 0.92 1.94 1.52; H22 1.88 0.78 2.43; Ir(s) -1.50 0.56 0.04; Ir(s) 0.65 -1.20 0.08"}, "run_times": ["a search for a fragment's poses with the learned potential PET-MAD (94 atoms): 735 s on 16 vCPUs (AMD EPYC).", "relaxations with a learned potential, and not DFT (94 atoms): 25 s on one shared H100.", "rev-vdW-DF2 relaxation of a slab, 6 runs (72 to 94 atoms): 37 to 1,120 s each on 16 vCPUs (AMD EPYC, Intel Xeon).", "rev-vdW-DF2 single point on a slab, with a search for lower electronic states, 3 runs (72 to 94 atoms): 43 to 546 s each on 16 vCPUs (AMD EPYC).", "r²SCAN+rVV10 single point on a slab, with a search for lower electronic states, 2 runs (72 to 94 atoms): 257 to 302 s each on 16 vCPUs (AMD EPYC).", "optB88-vdW single point on a slab, with a search for lower electronic states, 2 runs (72 to 94 atoms): 76 to 98 s each on 16 vCPUs (AMD EPYC).", "RPBE single point on a slab, with a search for lower electronic states, 2 runs (72 to 94 atoms): 53 to 94 s each on 16 vCPUs (AMD EPYC).", "rev-vdW-DF2 force constants of an adsorbate by finite differences in the DFT code, 4 runs (94 atoms): 654 to 971 s each on 16 vCPUs (AMD EPYC, Intel Xeon)."]}